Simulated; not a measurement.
{"formula": "YWN3", "space_group": "P2_1/m", "property": "point defect", "of": {"defect": "W on Y's site"}, "method": {"name": "HSE06 supercell at one k-point, with the atoms held where r²SCAN left them after a search in PBEsol, and corrected for its size", "program": "VASP 6.6.1, with our DFT code for the band gap and the permittivities, and pydefect 0.10.1 for the correction"}, "notes": ["Charges from +3 to −1 were calculated, in a supercell of 80 atoms whose images lie 10.9 Å apart. There, at one mean-value k-point, away from Γ, VASP relaxed 19 defect structures with PBEsol, and then, with r²SCAN, the best at each charge that the defect held. A relaxation stops, often at its first step in the second functional, once it is predicted to gain under 4 meV more in the first or 8 meV in the second, and that gain is counted. One that runs out of steps may have up to 50 meV left. The size correction (after Kumagai and Oba) uses a static permittivity of 13 to 24 by axis.", "Where W has a partly filled d or f shell, its levels are less sure, since its structures and spins come from semilocal functionals, and a hybrid too can misplace such a shell.", "Each charge's spin was chosen at a k-point that splits degenerate levels, and in PBEsol unless another came close there, so a higher one may be the true one. Only the nearest neighbours are listed, so longer bonds may be left out.", "The remaining notes are on the crystal's structure and ground state.", "The gap in r²SCAN is typically 20 to 30% too narrow, by our tests."], "caution": "Some of these results are doubtful; see the notes after them.", "values": {"host_band_gap_eV": 2.39, "stable_charges": [3, 2, 1, 0], "transition_levels": [{"charges": "+3/+2", "above_valence_band_eV": 1.3, "below_conduction_band_eV": 1.09}, {"charges": "+2/+1", "above_valence_band_eV": 1.65, "below_conduction_band_eV": 0.74}, {"charges": "+1/0", "above_valence_band_eV": 2.16, "below_conduction_band_eV": 0.22}]}, "structure": {"cell": {"a": 5.714, "b": 3.633, "c": 7.924, "beta": 108.28}, "sites": [["Y", "2e", 0.2015, 0.25, 0.3998], ["W", "2e", 0.3847, 0.25, 0.8197], ["N", "2e", 0.0728, 0.25, 0.6539], ["N", "2e", 0.5612, 0.25, 0.6637], ["N", "2e", 0.6324, 0.25, 0.0904]], "relaxed_in": "r²SCAN", "starting_structure": "a calculated one from the Materials Project"}, "ground_state": {"method": "r²SCAN", "program": "our DFT code", "energy_above_hull_meV_per_atom": 36, "magnetic_order": "none"}, "notes_on_the_results": {"notes": ["VASP then ran HSE06 on five of the defect's structures and on the perfect cell, with the atoms held. Those are the states that were stable in r²SCAN or might become so, with any other spin that lay lowest in PBEsol but that neither of the two could hold, and the hybrid hasn't tested any other charge. The valence-band top is the perfect cell's highest level, moved by r²SCAN's step from its k-point to the true top, and the gap of 2.4 eV is HSE06's by our DFT code. These values leave out spin–orbit coupling, which hardly changes the ground state's gap.", "As the Fermi level rises through the gap, the defect's charge goes from +3 to +2, then +1, then 0. (+3/+2) lies 1.30 eV above the valence-band top and 1.09 eV below the conduction-band bottom. (+2/+1) lies 1.65 eV above the valence-band top and 0.74 eV below the conduction-band bottom. (+1/0) lies 2.16 eV above the valence-band top and 0.22 eV below the conduction-band bottom. No negative state was found to be stable in the gap (though the crossing (0/−1) lies only 0.21 eV inside the conduction band).", "Counting from the valence-band top, the study from r²SCAN's energies, in the same gap, has (+3/+2) at 1.38 eV; (+2/+1) at 1.67 eV; (+1/0) at 2.06 eV.", "At a charge of +3, it has 6 N at 1.89 to 2.52 Å, where Y had 6 N at 2.35 to 2.43 Å, and lies 0.3 Å off the site. At a charge of +2, with one unpaired electron and 57% of the atoms' spin on one W, it has 6 N at 1.92 to 2.41 Å, where Y had 6 N at 2.35 to 2.43 Å, and lies 0.3 Å off the site. At a charge of +1, with two unpaired electrons and 62% of the atoms' spin on one W, it has 6 N at 2.05 to 2.25 Å, where Y had 6 N at 2.35 to 2.43 Å. At a charge of 0, with one unpaired electron and 57% of the atoms' spin on one W, it has 6 N at 2.05 to 2.24 Å, where Y had 6 N at 2.35 to 2.43 Å, and lies 0.3 Å off the site.", "In r²SCAN another spin lay about as low at a charge of +1. The hybrid may not have been run with that spin, so such a charge may be more stable than it seems here.", "The remaining notes are on the crystal's structure and ground state.", "The crystal lies 36 meV per atom above another structure of this formula, one from our own calculations in space group Pnma."], "on_the_method": {"known_error": "This sort of defect wasn't checked systematically, but donors' levels deeper than 0.1 eV were 0.3 eV from measured ones on average, and anion vacancies' 0.5 eV."}}, "run_times": {"this_property": ["Our DFT code, r²SCAN single point (10 atoms, 60 k-points): 7 s on 4 vCPUs (AMD EPYC).", "Our DFT code, HSE06 single point with band energies (10 atoms, 60 k-points, bands at 1 k-point): 62 s on 16 vCPUs (AMD EPYC).", "Our DFT code, r²SCAN single point with band energies (10 atoms, 120 k-points, bands at 4 k-points): 9 s on 4 vCPUs (AMD EPYC).", "Our DFT code, r²SCAN DFPT Γ-point phonons, permittivity and Born charges with their ground state (10 atoms, 96 k-points, further k-points of its own for the field's response): 36 s on 16 vCPUs (AMD EPYC).", "pydefect, finite-size charge corrections, 25 runs: 2 to 6 s each on 4 vCPUs, summing to 74 s.", "Its runs, timed or not, include those on the perfect crystal, and the semilocal search for the defect's structures."]}}